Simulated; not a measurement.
{"formula": "ZrCu2Zn9", "space_group": "P6/mmm", "property": "Bader charges", "method": {"name": "r²SCAN, with Bader's analysis of the density", "program": "our DFT code", "known_error": "In our tests on over 100 crystals, our DFT code's and VASP's mean charges of an element differed by 0.01 e in the median, and by about 0.3 e at most, in perchlorates, where our DFT code's match a calculation with all the electrons."}, "notes": ["Sites are numbered by element in the order of the structure's list, and are given only where an element's atoms differ by 0.05 e or more.", "A Bader charge is not an oxidation state: in a salt it's usually smaller, and in an alloy it also counts how the atoms share the space.", "Our own script averages the atoms' charges, and gives any maximum of the density on a bond between two like atoms of a non-metal or metalloid to those atoms.", "Electrons between the atoms, as in an electride, count as an atom's unless the density has a maximum there."], "values": {"mean_charges_e": {"Zr": 1.12, "Cu": -0.3, "Zn": -0.06}, "charges_of_unlike_sites_e": {"Zn1": 0.06, "Zn2": -0.12}, "mean_basin_volumes_Å3": {"Zr": 15.9, "Cu": 13.3, "Zn": 14.4}}, "structure": {"cell": {"a": 8.386, "c": 2.824}, "sites": [["Zr", "1a", 0, 0, 0], ["Cu", "2c", "1/3", "2/3", 0], ["Zn", "3f", 0.5, 0, 0], ["Zn", "6m", 0.182, 0.364, 0.5]], "relaxed_in": "r²SCAN", "starting_structure": "a calculated one from the Alexandria database"}, "ground_state": {"method": "r²SCAN", "program": "our DFT code", "energy_above_hull_meV_per_atom": 65, "magnetic_order": "none"}, "notes_on_the_results": {"notes": ["The remaining notes are on the crystal's structure and ground state.", "Another structure of this formula, one from Alexandria in space group I4_1/amd, lies 53 meV per atom below the crystal."]}, "run_times": {"this_property": ["Our DFT code, r²SCAN single point with Bader charges (12 atoms, 648 k-points): 55 s on 4 vCPUs (Intel Xeon)."]}}